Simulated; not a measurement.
{"formula": "Ba2ScAu3Sb4", "space_group": "P-4m2", "property": "magnetic ground state among collinear orders", "method": {"name": "r²SCAN+rVV10", "program": "dft", "known_error": "On metals with no moment on V to Ni or in an f shell in our tests, it told rightly whether a magnet has a net moment or is an antiferromagnet in 4 of 7, gave moments to 7 of 18 that have no magnetic order, and made weak magnets' moments several times too large. Its competing phases and elements may have used any of our builds. Put on one zero, their energies agreed within 0.13 meV per atom in nine of ten, but about one magnetic run in fifty ended in another state."}, "notes": ["The moments are spins alone, and a site's is that within a sphere whose radius is about 0.4 of its atom's shortest bond.", "The values leave out spin–orbit coupling."], "caution": "Some of these results are doubtful; see the notes after them.", "values": {"magnetic_order": "antiferromagnetic", "kind_of_order_is_decided_in_this_method": false, "net_moment_μB_per_formula_unit": 0.0, "site_moments_μB": {"Sc": [0.14, -0.14]}, "list_of_orders": [{"order": "parallel spins", "energy_meV_per_magnetic_atom": 0}, {"order": "no moments", "energy_meV_per_magnetic_atom": 1.2}, {"order": "the ground state's order (spins opposed in all of the Sc–Sc pairs at 11.56 Å)", "energy_meV_per_magnetic_atom": 1.9}]}, "structure": {"cell": {"a": 4.844, "c": 11.563}, "sites": [["Ba", "2g", 0, 0.5, 0.2653], ["Sc", "1a", 0, 0, 0], ["Au", "1b", 0.5, 0.5, 0], ["Au", "2g", 0, 0.5, 0.6264], ["Sb", "1c", 0.5, 0.5, 0.5], ["Sb", "1d", 0, 0, 0.5], ["Sb", "2g", 0, 0.5, 0.864]], "relaxed_in": "r²SCAN+rVV10", "starting_structure": "a calculated one from the Alexandria database"}, "ground_state": {"method": "r²SCAN+rVV10", "program": "dft", "energy_above_hull_meV_per_atom": 111}, "notes_on_the_results": {"notes": ["By their coarse meshes of k-points, the list's energies can be several meV off.", "The magnetic order is undecided, since the lowest states are too close to rank with confidence. The values are for one of them. Spins are parallel out to 10.83 Å, and opposed in all of the Sc–Sc pairs at 11.56 Å and in all at 12.54 Å. The spins form alternating (001) layers, 11.6 Å apart. DFT often gives a metal weak moments that the real one lacks, so this one's may not be real.", "This is the lowest state found from seven collinear starts. The list's distances and energies, per Sc, are from rougher runs with fewer k-points, on the structure relaxed from parallel spins. With the full k-points, and relaxed only where that promised a gain, this state lies 0.8 meV per Sc below parallel spins. Relaxing this order promised next to no gain, so its structure is the one to which the parallel start relaxed."]}}